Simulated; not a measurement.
{"formula": "Hf6N", "space_group": "P-31m", "property": "relaxed structure and formation energy", "method": {"name": "r²SCAN", "program": "dft", "known_error": "On alloys and other crystals with few anions or none in our tests, it missed measured formation enthalpies by 0.05 eV per atom and volumes by 1.5% on average. Its competing phases and elements may have used one too. Put on one zero, their energies agreed within 0.13 meV per atom in nine of ten, but about one magnetic run in fifty ended in another state."}, "notes": ["A learned potential took the relaxation's first steps, and DFT finished it. No distortion of lower symmetry was looked for, except any that an order of spins or orbitals brings, so the crystal may be unstable against one.", "The values with spin–orbit coupling rest on a further run, with no atom moved. All the others leave it out.", "The hull is built from a list of measured and predicted phases of these elements, in the same method. Most of those were relaxed by a learned potential and then loosely by DFT, which in a few left the potential's cell as it was.", "In our tests the cohesive energies of 22 transition metals missed by 0.4 eV per atom on average, and a compound carries its elements' errors in proportion.", "The states at the Fermi level are averaged over about 0.1 eV.", "The formation energy is relative to hcp Hf and N₂ molecules."], "values": {"formation_energy_eV_per_atom": -0.601, "energy_above_hull_meV_per_atom": 11, "cohesive_energy_eV_per_atom": 6.74, "band_gap_eV": 0.0, "states_at_fermi_level_per_eV_per_atom": 0.66, "unenhanced_sommerfeld_coefficient_mJ_per_K2_per_mol_of_atoms": 1.56, "density_g_per_cm3": 13.1, "volume_Å3_per_atom": 19.65, "magnetic_order": "none", "formation_energy_with_spin_orbit_eV_per_atom": -0.602, "band_gap_with_spin_orbit_eV": 0.0, "states_at_fermi_level_with_spin_orbit_per_eV_per_atom": 0.66, "dimensions_of_bonding": 3, "is_polar": false, "nearest_neighbours_Å": {"Hf–N": 2.24}, "neighbours": {"Hf": "1 N at 2.24 Å and 12 Hf at 3.11 to 3.25 Å", "N": "6 Hf at 2.24 Å [NHf₆ octahedron]"}, "lowest_mixture_of_other_formulas": [{"formula": "Hf3N", "space_group": "P6_322", "share_of_atoms": 0.571, "formation_energy_eV_per_atom": -1.051, "structure_is_from": "Alexandria"}, {"formula": "Hf", "share_of_atoms": 0.429}], "energy_above_that_mixture_meV_per_atom": 0}, "structure": {"cell": {"a": 5.569, "c": 5.122}, "sites": [["Hf", "6k", 0.327, 0, 0.2535], ["N", "1a", 0, 0, 0]], "relaxed_in": "r²SCAN", "before_relaxation": {"source": "a calculated one, made by putting other elements into a structure from the Materials Project or the Crystallography Open Database and relaxing it with the learned potential PET-OMat", "space_group": "P-31m", "cell": {"a": 5.569, "c": 5.123}, "sites": [["Hf", "6k", 0.3265, 0, 0.2547], ["N", "1a", 0, 0, 0]]}}, "notes_on_the_results": {"notes": ["The crystal lies 11 meV per atom above another structure of this formula, one from OQMD in space group P-31c. That structure has a formation energy of −0.611 eV per atom and 19.6 Å³ per atom, and is listed with 14 atoms in its primitive cell. On its own mesh of k-points, that structure's gap is zero in r²SCAN.", "No lower state came from starting with parallel spins."]}, "run_times": {"relaxation_and_ground_state": ["The learned potential PET-MAD, first guess at the structure, which DFT may not use (7 atoms): 12 s on 4 vCPUs (Intel Xeon).", "r²SCAN single point, 5 runs (7 atoms): from 10 s (7×7×7 k-mesh, light settings) to 25 s (768 k-points) on 4 vCPUs (AMD EPYC), summing to 87 s.", "r²SCAN relaxation (7 atoms, 324 k-points, 5 steps): 28 s on 4 vCPUs (AMD EPYC).", "r²SCAN single point with band energies (7 atoms, 392 k-points, bands at 216 k-points): 10 s on 16 vCPUs (AMD EPYC).", "r²SCAN single point with density of states (7 atoms, 150 k-points, 1,200-point k-mesh for the density of states): 17 s on 4 vCPUs (AMD EPYC).", "r²SCAN+SOC single point with density of states (7 atoms, 150 k-points, 1,200-point k-mesh for the density of states): 20 s on 16 vCPUs (AMD EPYC).", "Together these used 18 vCPU-minutes."]}}